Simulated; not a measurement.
{"formula": "C26H34N4O10", "space_group": "P-1", "property": "relaxed structure and formation energy", "method": {"name": "r²SCAN+rVV10", "program": "dft", "known_error": "On molecular and organic crystals with hydrogen in our tests, none with a Hubbard U, it put 14 formation energies 0.1 eV per atom below their measured enthalpies, and made volumes 5% too small, on average. Its competing phases and elements may have used any of our builds. Put on one zero, their energies agreed within 0.13 meV per atom in nine of ten, but about one magnetic run in fifty ended in another state."}, "notes": ["The hull is built from a list of measured and predicted phases of these elements, in the same method. Most of those were relaxed by a learned potential and then loosely by DFT, which in a few left the potential's cell as it was.", "The formation energy leaves out zero-point energy, which matters with so much hydrogen, and in our tests those of compounds rich in N–H bonds lay 0.06 to 0.19 eV per atom below their measured enthalpies.", "The cohesive energy is relative to free atoms, and not to free molecules.", "An organic compound can lie far above the hull and still keep, since its bonds change only over high barriers.", "The groups are judged by their atoms' distances, and leave out bonds to metals.", "A label such as C1 counts that element's sites, in the structure's order.", "The formation energy is relative to graphite, H₂ molecules, O₂ molecules and N₂ molecules.", "Our list of phases has no other structure of this formula, so none was compared.", "In a crystal of molecules, the gap in r²SCAN+rVV10 was typically 35 to 45% narrower than by G₀W₀ in our tests."], "caution": "Some of these results are doubtful; see the notes after them.", "values": {"formation_energy_eV_per_atom": -0.394, "energy_above_hull_meV_per_atom": 130, "cohesive_energy_eV_per_atom": 4.82, "band_gap_eV": 3.34, "gap_is_direct": false, "least_direct_gap_eV": 3.35, "density_g_per_cm3": 1.45, "volume_Å3_per_atom": 8.73, "magnetic_order": "none", "covalent_groups_of_non_metals_per_formula_unit": {"C8H4O4": 1, "C9H9N2": 2, "H2O": 6}, "dimensions_of_bonding": 0, "is_polar": false, "nearest_neighbours_Å": {"H–O": 0.97, "H–N": 1.04, "C–H": 1.08, "C–O": 1.25, "C–N": 1.34, "C–C": 1.36}, "neighbours": {"C1, C3, C4, C5, C6, C7 and C8": "1 H at 1.08 to 1.09 Å and 2 C at 1.39 to 1.40 Å (C–C–C 120 to 121°)", "C2 and C10": "3 C at 1.39 to 1.50 Å", "C9": "2 O at 1.25 and 1.27 Å (124° apart) and 1 C at 1.50 Å", "C11": "2 N at 1.34 and 1.35 Å and 1 C at 1.45 Å", "C12 and C13": "1 H at 1.08 Å, 1 C at 1.36 Å and 1 N at 1.37 Å (C–C–N 107°)", "H1, H4, H13 and H14": "1 O at 0.97 to 0.98 Å, facing 1 O at 1.76 to 1.92 Å (O–H···O 160 to 174°)", "H2, H3, H5, H6, H8, H9, H10, H15 and H16": "1 C at 1.08 to 1.09 Å", "H7 and H17": "1 O at 0.98 to 0.99 Å, facing 1 O at 1.73 to 1.74 Å (O–H···O 166 to 170°)", "H11": "1 N at 1.05 Å, facing 1 O at 1.60 Å (N–H···O 173°)", "H12": "1 N at 1.04 Å, facing 1 O at 1.76 Å (N–H···O 175°)", "O1, O3 and O5": "2 H at 0.97 to 0.99 Å (107 to 108° apart)", "O2 and O4": "1 C at 1.25 to 1.27 Å", "N1 and N2": "1 H at 1.04 to 1.05 Å and 2 C at 1.34 to 1.37 Å (C–N–C 109 to 110°)"}, "lowest_mixture_of_other_formulas": [{"formula": "NH3·H2O", "space_group": "Pbca", "share_of_atoms": 0.378, "formation_energy_eV_per_atom": -0.675}, {"formula": "C", "share_of_atoms": 0.345}, {"formula": "H2O", "space_group": "R-3", "share_of_atoms": 0.243, "formation_energy_eV_per_atom": -1.067, "structure_is_from": "the Materials Project"}, {"formula": "CH4", "space_group": "I-43m", "share_of_atoms": 0.034, "formation_energy_eV_per_atom": -0.258, "structure_is_from": "the Materials Project"}], "energy_above_that_mixture_meV_per_atom": 130}, "structure": {"cell": {"a": 6.709, "b": 9.042, "c": 11.317, "alpha": 76.5, "beta": 75.52, "gamma": 85.07}, "sites": [["C", "2i", 0.1023, 0.3636, 0.4799], ["C", "2i", 0.1076, 0.617, 0.5153], ["C", "2i", 0.1266, 0.7798, 0.0867], ["C", "2i", 0.1512, 0.6315, 0.1526], ["C", "2i", 0.1645, 0.8107, 0.9569], ["C", "2i", 0.208, 0.4802, 0.4952], ["C", "2i", 0.2157, 0.5148, 0.0897], ["C", "2i", 0.2277, 0.6949, 0.893], ["C", "2i", 0.2283, 0.7423, 0.527], ["C", "2i", 0.255, 0.546, 0.9588], ["C", "2i", 0.3197, 0.4246, 0.8923], ["C", "2i", 0.406, 0.1962, 0.8522], ["C", "2i", 0.4126, 0.2964, 0.7412], ["H", "2i", 0.0006, 0.9319, 0.3809], ["H", "2i", 0.0766, 0.8686, 0.1383], ["H", "2i", 0.12, 0.6071, 0.2539], ["H", "2i", 0.1995, 1.0102, 0.6663], ["H", "2i", 0.1826, 0.2584, 0.4631], ["H", "2i", 0.1429, 0.925, 0.9042], ["H", "2i", 0.1482, 0.0834, 0.2247], ["H", "2i", 0.2335, 0.3997, 0.1423], ["H", "2i", 0.2542, 0.7208, 0.792], ["H", "2i", 0.3716, 0.4649, 0.4887], ["H", "2i", 0.3245, 0.2281, 0.0397], ["H", "2i", 0.3561, 0.5372, 0.7007], ["H", "2i", 0.369, 0.1115, 0.2403], ["H", "2i", 0.4025, -0.0087, 0.4138], ["H", "2i", 0.4406, 0.0758, 0.8723], ["H", "2i", 0.4464, 0.2784, 0.6475], ["H", "2i", 0.5363, 0.1376, 0.3871], ["O", "2i", 0.0539, 0.0357, 0.694], ["O", "2i", 0.1848, 0.8767, 0.4787], ["O", "2i", 0.2779, 0.1358, 0.1821], ["O", "2i", 0.3742, 0.7038, 0.5826], ["O", "2i", 0.5148, 0.0508, 0.3529], ["N", "2i", 0.3484, 0.2776, 0.9438], ["N", "2i", 0.36, 0.4372, 0.7677]], "relaxed_in": "r²SCAN+rVV10", "before_relaxation": {"source": "a measured one from the Crystallography Open Database", "space_group": "P-1", "cell": {"a": 7.208, "b": 9.164, "c": 11.368, "alpha": 78.51, "beta": 75.48, "gamma": 86.77}, "sites": [["C", "2i", 0.0807, 0.3647, 0.4771], ["C", "2i", 0.1137, 0.6093, 0.5159], ["C", "2i", 0.1238, 0.773, 0.0875], ["C", "2i", 0.1498, 0.6324, 0.1502], ["C", "2i", 0.1617, 0.8005, 0.9604], ["C", "2i", 0.1925, 0.4735, 0.4926], ["C", "2i", 0.2153, 0.5189, 0.087], ["C", "2i", 0.2263, 0.688, 0.8957], ["C", "2i", 0.2373, 0.7275, 0.5307], ["C", "2i", 0.2537, 0.5458, 0.9583], ["C", "2i", 0.3178, 0.4256, 0.8904], ["C", "2i", 0.4035, 0.2035, 0.8466], ["C", "2i", 0.4084, 0.2981, 0.7392], ["H", "2i", 0.029, 0.934, 0.374], ["H", "2i", 0.0806, 0.8495, 0.1306], ["H", "2i", 0.123, 0.6135, 0.2362], ["H", "2i", 0.127, 0.99, 0.65], ["H", "2i", 0.1353, 0.2738, 0.462], ["H", "2i", 0.1437, 0.8958, 0.9177], ["H", "2i", 0.183, 0.107, 0.214], ["H", "2i", 0.2339, 0.4241, 0.1303], ["H", "2i", 0.2515, 0.7076, 0.8097], ["H", "2i", 0.3223, 0.4555, 0.4873], ["H", "2i", 0.3333, 0.2485, 0.0168], ["H", "2i", 0.349, 0.5154, 0.7148], ["H", "2i", 0.362, 0.129, 0.224], ["H", "2i", 0.416, 0.006, 0.405], ["H", "2i", 0.4328, 0.1023, 0.8563], ["H", "2i", 0.441, 0.275, 0.6605], ["H", "2i", 0.496, 0.142, 0.384], ["O", "2i", 0.0205, 0.0254, 0.6849], ["O", "2i", 0.2039, 0.86, 0.4873], ["O", "2i", 0.2934, 0.1375, 0.1721], ["O", "2i", 0.3703, 0.6867, 0.5846], ["O", "2i", 0.4933, 0.0663, 0.3499], ["N", "2i", 0.3474, 0.2839, 0.9391], ["N", "2i", 0.3561, 0.4352, 0.7677]]}}, "measured": ["Measured at an unlisted temperature: a = 7.208 Å, b = 9.164 Å, c = 11.368 Å, α = 78.51°, β = 75.48° and γ = 86.77° (Li, Acta Crystallographica E, 2011; COD 2232579). The relaxed volume is 9.3% smaller. In the measured cell, the relaxed fractional coordinates put the farthest atom 0.64 Å from its measured place."], "notes_on_the_results": {"notes": ["DFT reaches this structure both by itself and after a learned potential has taken the relaxation's first steps. No distortion of lower symmetry was looked for, except any that an order of spins or orbitals brings, so the crystal may be unstable against one.", "Its volume ends 9% smaller and its cell's a ends 7% shorter than in the measured structure from which it began. The calculation leaves out thermal and zero-point expansion.", "The strongest bonds, judged by their lengths, form separate C₉H₉N₂, C₈H₄O₄ and H₂O groups, and the shortest contact between those is H–O at 1.60 Å. Between atoms other than H it is O–N at 2.64 Å.", "No moments survive from a start with parallel spins.", "The band gap is indirect, from the zone-boundary point k = (0.5, 0.5, 0.5) to a point near k = (−0.18, 0.16, 0.31). The least direct gap lies at a point near k = (−0.22, 0.4, 0.29). Here k is in the reciprocal axes of the conventional cell."]}, "run_times": {"relaxation_and_ground_state": ["The learned potential PET-MAD, first guess at the structure, which DFT may not use (74 atoms): 59 s on 4 vCPUs (AMD EPYC).", "r²SCAN+rVV10 single point, 2 runs (74 atoms, 18 k-points, spin-polarised): 12 to 16 s each on 16 vCPUs (AMD EPYC).", "r²SCAN+rVV10 relaxation, 5 runs (74 atoms): from 10 s (18 k-points, 2 steps) to 45 s (18 k-points, 14 steps) on 16 vCPUs, summing to 2.3 min.", "r²SCAN+rVV10 single point with band energies, 2 runs (74 atoms, 18 k-points): 34 s (bands at 77 k-points) and 67 s (bands at 96 k-points) on 16 vCPUs.", "Together these used 75 vCPU-minutes."]}}